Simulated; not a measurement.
{"formula": "Sc12FeIn3", "space_group": "Cmmm", "property": "magnetic ground state among collinear orders", "method": {"name": "r²SCAN", "program": "dft", "known_error": "On metals of V to Ni other than oxides and halides in our tests, it told rightly whether a magnet has a net moment or is an antiferromagnet in 82 of 96, made strong magnets' net moments 14% too large on average, and gave moments to 13 of 22 that have no magnetic order. Its competing phases and elements may have used any of our builds. Put on one zero, their energies agreed within 0.13 meV per atom in nine of ten, but about one magnetic run in fifty ended in another state."}, "notes": ["The moments are spins alone, and a site's is that within a sphere whose radius is about 0.4 of its atom's shortest bond.", "A label such as Sc2 counts that element's sites, in the structure's order.", "The polarisation is averaged over about 0.1 eV.", "Moments that are too large can reverse the polarisation's sign, as they do in iron.", "r²SCAN puts the magnetic metals Cr, Fe and Co too low in energy beside many of their compounds, so one that has been made can seem unstable, most of all where that element is among its competing phases.", "In our tests r²SCAN made most magnetic metals' net moments too large, a few by over half. A weak moment can be several times too large, and even a large one may not be real."], "caution": "Some of these results are doubtful; see the notes after them.", "structure": {"cell": {"a": 9.012, "b": 35.461, "c": 4.521}, "sites": [["Sc", "4e", 0.25, 0.25, 0], ["Sc", "4g", 0.23, 0, 0], ["Sc", "4i", 0, 0.0603, 0], ["Sc", "4i", 0, 0.186, 0], ["Sc", "4i", 0, 0.3138, 0], ["Sc", "4i", 0, 0.4457, 0], ["Sc", "8p", 0.2457, 0.3767, 0], ["Sc", "8q", 0.2475, 0.4428, 0.5], ["Sc", "8q", 0.25, 0.186, 0.5], ["Fe", "2c", 0.5, 0, 0.5], ["Fe", "2d", 0, 0, 0.5], ["In", "4j", 0, 0.1224, 0.5], ["In", "4j", 0, 0.2499, 0.5], ["In", "4j", 0, 0.3786, 0.5]], "relaxed_in": "r²SCAN", "starting_structure": "a calculated one from the Alexandria database"}, "values": {"magnetic_order": "ferrimagnetic", "kind_of_order_is_decided_in_this_method": true, "net_moment_μB_per_formula_unit": 4.69, "magnetisation_T": 0.15, "site_moments_μB": {"Sc2": -0.27, "Sc1": 0.44, "Sc7": 0.47, "Sc3": -0.29, "Sc6": 0.43, "Sc8": 0.06, "Sc4": 0.49, "Sc5": 0.5, "Sc9": 0.49, "Fe2": 3.22, "Fe1": -2.96, "In2": -0.06, "In1": -0.04, "In3": -0.06}, "spin_polarisation_at_fermi_level_percent": 48, "list_of_orders": [{"order": "the ground state's order (spins opposed in half of the Fe–Fe pairs at 4.51 Å and all at 17.73 Å)", "energy_meV_per_magnetic_atom": -89}, {"order": "parallel spins on Fe", "energy_meV_per_magnetic_atom": -53}, {"order": "spins opposed in none of the Fe–Fe pairs at 4.51 Å and all at 17.73 Å", "energy_meV_per_magnetic_atom": -26}, {"order": "parallel spins", "energy_meV_per_magnetic_atom": 0}, {"order": "spins opposed in all of the Fe–Fe pairs at 4.51 Å and all at 17.73 Å", "energy_meV_per_magnetic_atom": 125}]}, "ground_state": {"method": "r²SCAN", "program": "dft", "energy_above_hull_meV_per_atom": 67}, "notes_on_the_results": {"notes": ["By their coarse meshes of k-points, the list's energies can be several meV off.", "The crystal's relaxation began in space group P4/mmm with 16 atoms in the primitive cell, and didn't keep that symmetry.", "Spins are opposed in all of the Fe1–Fe2 pairs at 4.51 Å and in none of the Fe1–Fe1 pairs at 4.52 Å.", "This is the lowest state found from eight collinear starts. The list's distances and energies, per Fe, are from rougher runs with fewer k-points, on the structure relaxed from parallel spins. With the two compared states relaxed and with the full k-points, this state lies 46 meV per Fe below the state whose large Fe spins are parallel. The list leaves out further states, from +48 up."]}}